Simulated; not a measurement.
{"formula": "ScWN3", "space_group": "P2_1/m", "property": "orbital make-up of the electronic states", "method": {"name": "r²SCAN, with Löwdin's projections of the states", "program": "our DFT code", "known_error": "In our tests on 61 crystals, our DFT code and VASP agreed within 0.05 eV on a centre and 1 point on a share nine times in ten, but another choice of orbitals often changes a share by 10 to 60% of itself, and typically moves a centre by 0.1 eV, or by 0.3 for an early metal's d and 0.7 for a metal's p."}, "notes": ["Our DFT code projects the states on free atoms' orbitals, made orthogonal by Löwdin's method, and our own script averages over energy, so counts and shares are approximate.", "A shell's centre is the mean energy of the middle 80% of its filled states, over all its element's atoms, and its marks are the means around their 10% and 90% points. Its count includes its share of the bonds, so a formally empty shell has one too.", "What a shell has below the lowest energy that is counted, as in the 2s bands of N, O and F, is left out, so its count can be short.", "Energies are from the valence-band top, and states are counted down to −12 eV. A shell may have gaps between its marks, so its centre is a mean and needn't be a level. Weight in a distant band can pull a mark far out, and the centre too.", "The shares of the highest filled and the lowest empty state are means over any states that are degenerate with them. Those within 0.3 eV can differ, since a flatter band nearby can outweigh that state.", "The rest of the states lies in shells that aren't named, such as most elements' outer s, or in no orbital, as between the atoms. Most metals' empty p shells aren't projected on, so their neighbours' counts and shares take in part of that weight.", "The d shell of Sc is wide enough to take in part of the neighbours' states, so its weight in the filled states can be too high.", "These states are calculated without spin–orbit coupling, which would split W 5d.", "The remaining notes are on the crystal's structure and ground state.", "The gap in r²SCAN is typically 20 to 30% too narrow, by our tests."], "values": {"filled_shells": {"Sc 3d": {"electrons_per_atom": 1.3, "centre_eV": -2.52, "lower_mark_eV": -4.3, "upper_mark_eV": -0.8}, "W 5d": {"electrons_per_atom": 3.4, "centre_eV": -3.95, "lower_mark_eV": -5.6, "upper_mark_eV": -1.9}, "N 2p": {"electrons_per_atom": 4.1, "centre_eV": -2.6, "lower_mark_eV": -5.1, "upper_mark_eV": -0.6}}, "shares_within_0.3_eV_of_the_valence_band_top_percent": {"N 2p": 89, "Sc 3d": 5, "W 5d": 2, "the rest": 4}, "shares_within_0.3_eV_of_the_conduction_band_bottom_percent": {"W 5d": 59, "Sc 3d": 26, "N 2p": 13, "the rest": 2}, "shares_of_the_highest_filled_state_percent": {"N 2p": 91, "Sc 3d": 4, "W 5d": 1, "the rest": 4}, "shares_of_the_lowest_empty_state_percent": {"W 5d": 62, "Sc 3d": 27, "N 2p": 10, "the rest": 1}}, "structure": {"cell": {"a": 5.319, "b": 3.466, "c": 7.907, "beta": 107.91}, "sites": [["Sc", "2e", 0.0291, 0.25, 0.3276], ["W", "2e", 0.4823, 0.25, 0.8165], ["N", "2e", 0.2062, 0.25, 0.606], ["N", "2e", 0.6291, 0.25, 0.1129], ["N", "2e", 0.783, 0.25, 0.759]], "relaxed_in": "r²SCAN", "starting_structure": "a calculated one from the Open Quantum Materials Database"}, "ground_state": {"method": "r²SCAN", "program": "our DFT code", "energy_above_hull_meV_per_atom": 4, "magnetic_order": "none"}, "run_times": {"this_property": ["Our DFT code, r²SCAN single point with density of states (10 atoms, 140 k-points, 1,408-point k-mesh for the density of states): 16 s on 16 vCPUs (AMD EPYC)."]}}